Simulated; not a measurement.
{"formula": "CuScSnSe3", "space_group": "P2_1/m", "property": "Mössbauer parameters", "of": {"nucleus": "119Sn"}, "method": {"name": "r²SCAN", "program": "dft", "known_error": "In our tests its isomer shifts missed 27 measured ones by 0.12 mm/s on average, and its splittings were typically a quarter off, and too large for tin(II)."}, "notes": ["The parameters are for atoms at rest. Velocities are for the γ ray of 23.87 keV. The splitting has the sign of eQVzz, for the excited level's tabulated quadrupole moment Q of −132 mb (Stone, IAEA, INDC(NDS)-0833, 2021).", "The isomer shift is against CaSnO₃ or SnO₂, from the density at the nucleus by a straight line that is fitted to the measured shifts of 27 sites. How well it ranks similar crystals hasn't been tested.", "Spin–orbit coupling is left out, which can move the gradients at and beside Sn. In our tests it moved some heavy elements' by next to nothing, and Bi's in Bi₂Se₃ by over half.", "The remaining notes are on the crystal's structure and ground state.", "r²SCAN puts Cu's and Ag's filled d levels too high, so such a compound's gap is typically 0.6 to 1.1 eV too narrow, and can close."], "values": {"sites": {"Sn": {"isomer_shift_mm_per_s": 3.67, "quadrupole_splitting_mm_per_s": 0.4, "Vzz_1e21_V_per_m2": -4.65, "asymmetry": 0.46, "Vzz_axis": "at 53° to its shortest bond (to Se)"}}}, "structure": {"cell": {"a": 4.007, "b": 10.184, "c": 6.933, "beta": 106.37}, "sites": [["Cu", "2e", 0.4325, 0.25, 0.9379], ["Sc", "2a", 0, 0, 0], ["Sn", "2e", 0.607, 0.25, 0.5147], ["Se", "2e", 0.0552, 0.25, 0.1539], ["Se", "4f", 0.3712, 0.0551, 0.7313]], "relaxed_in": "r²SCAN", "starting_structure": "a calculated one from the Alexandria database"}, "ground_state": {"method": "r²SCAN", "program": "dft", "energy_above_hull_meV_per_atom": 37, "magnetic_order": "none"}, "notes_on_the_results": {"notes": ["By Löwdin's projections, Sn's valence shell holds 1.89 s and 1.67 p electrons, of which the p orbital along the axis of Vzz holds 0.61 electrons, and the two across it 0.53 each on average. These counts move charge from anions to cations, so they compare only between sites with like neighbours, and to about 0.03 electron. In our tests an imbalance of under 0.2 electron followed the gradient poorly. In a few test crystals an s electron was worth about +3.6 mm/s of shift, and a p electron −0.4."]}, "run_times": {"this_property": ["r²SCAN single point with electric field gradients (12 atoms, 162 k-points): 36 s on 4 vCPUs (AMD EPYC).", "r²SCAN single point (12 atoms, 162 k-points): 51 s on 4 vCPUs (AMD EPYC).", "Together these used 5.8 vCPU-minutes."]}}